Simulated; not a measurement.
{"formula": "Ba6PtS5", "space_group": "C2/m", "property": "spin–orbit splittings at the band edges", "method": {"name": "r²SCAN with spin–orbit coupling", "program": "dft", "known_error": "In our tests on 11 semiconductors with no atom heavier than tellurium, r²SCAN's split-off energies were typically 5% under the measured ones (in Carrier and Wei, arXiv:cond-mat/0403409), while its gaps are usually too narrow, and its spin splittings have had only one test against measurement (Sakano et al., arXiv:1205.3005)."}, "notes": ["The bands, and so the gap, were made self-consistent with spin–orbit coupling, with no atom moved.", "The crystal has an inversion, which with time reversal keeps every level twofold, so no band's spins are split.", "Coordinates of k are in the reciprocal axes of the conventional cell.", "The remaining notes are on the crystal's structure and ground state.", "The gap in r²SCAN+rVV10 is typically 20 to 30% too narrow, by our tests.", "With spin–orbit coupling a gap in r²SCAN+rVV10 is usually too narrow, so it needn't be nearer the real one than the gap without."], "structure": {"cell": {"a": 7.816, "b": 13.538, "c": 7.816, "beta": 109.48}, "sites": [["Ba", "4i", 0.2498, 0, 0.7499], ["Ba", "8j", 0.2502, 0.3334, 0.7505], ["Pt", "2a", 0, 0, 0], ["S", "2d", 0, 0.5, 0.5], ["S", "4g", 0, 0.3336, 0], ["S", "4h", 0, 0.1673, 0.5]], "relaxed_in": "r²SCAN+rVV10", "starting_structure": "a calculated one from the Alexandria database"}, "values": {"r²SCAN_gap_without_the_coupling_eV": 2.9, "r²SCAN_gap_with_the_coupling_eV": 2.64, "valence_top_at": "zone-boundary point k = (0.5, 0.5, 0)", "conduction_bottom_at": "near k = (0.44, 0.02, −0.63)", "valence_spin_splitting_meV": 0, "valence_spin_splitting_coefficient_α_eV_Å": 0, "conduction_spin_splitting_meV": 0, "conduction_spin_splitting_coefficient_α_eV_Å": 0}, "ground_state": {"method": "r²SCAN+rVV10", "program": "dft", "energy_above_hull_meV_per_atom": 32, "magnetic_order": "none"}, "notes_on_the_results": {"notes": ["Without the coupling, neither edge is a threefold level that lies clear of the other bands, so no split-off energy is given."]}, "run_times": {"this_property": ["r²SCAN single point, 2 runs (12 atoms): 10 s (3×3×3 k-mesh) and 22 s (108 k-points) on 4 vCPUs (AMD EPYC).", "r²SCAN single point with band energies, 2 runs (12 atoms, 3×3×3 k-mesh): 10 s (bands at 61 k-points) and 13 s (bands at 82 k-points) on 16 vCPUs (AMD EPYC).", "r²SCAN single point with band energies, 2 runs (12 atoms, 3×3×3 k-mesh, bands at 15 k-points): 13 to 14 s each on 4 vCPUs (AMD EPYC).", "r²SCAN+SOC single point with band energies (12 atoms, 3×3×3 k-mesh, with a search for the band edges over many further k-points): 22 s on 16 vCPUs (AMD EPYC).", "Together these used 16 vCPU-minutes."]}}